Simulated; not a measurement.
{"series": "the reactions of one O vacancy (at O191, a vacancy of O) in a stack of monoclinic HfO₂(001) on amorphous SiO₂, by the reagent", "what_changes": "the reagent", "about": "These values are gathered from the members' own records, and the series may have further members that aren't given here. A pair of members is compared in the methods that have both. The methods disagree on it if two put it in opposite orders, each by more than any stated margin, and it's otherwise too close to tell if one is within that margin. Signs are counted likewise. A percentage is null where the mean size is within the margin. Agreement between methods doesn't show that they're right.", "quantities": [{"quantity": "the barrier from the start, in eV", "methods_and_checks": ["Plane-wave PAW DFT, with waves that fade out about a cutoff of 510 eV and end at 561, the one k-point (¼, ¼, ¼) and 0.01 eV of Gaussian smearing. A learned potential proposed each route, and r²SCAN and HSE06 each relaxed its ends and its elastic band, unless a member's note says otherwise. The other hybrids are single points on HSE06's path, and the other functionals on r²SCAN's. Each member has its own lowest route, so the partner atoms can differ, as well as what the series changes. A route has a start and an end. Each is this route's own local minimum, with the reactants or the products side by side, and their lowest form can lie well under it. Against 10 measured activation energies of H₂'s reaction with dangling bonds and of the H's loss, with zero-point terms, HSE06 was 0.35 eV off on average (16% of their size). That missed our marks, but beat predicting no change between like cases. The others' mean misses were: HISS 0.36 eV (17%), r²SCAN 0.39 eV (18%). At the Si and Ge of a channel, its barriers counted from H₂ in the gas were on average 0.33 eV too low (21%), and its energies to free an H atom 0.48 eV too high (18%). Some of the measured barriers count from H₂ dissolved in the oxide, which could move that first error by 0.1 eV (6%) either way. Those are all in Si, SiGe, SiC or SiO₂, and no other material's, passivant's or step's energy was checked."], "members": [{"member": "H that leaves", "note": "The step is H in the O vacancy → the vacancy + H on a nearby anion, in a cell of charge +1. In HSE06 and r²SCAN the end lies under 0.03 eV below the top, and so is hardly a minimum.", "HSE06": 3.47, "HISS": 3.63, "r²SCAN": 3.57}, {"member": "a proton that strips its H", "note": "The step is H in the O vacancy + H on a nearby anion → the vacancy + H₂, in a cell of charge +2.", "HSE06": 0.99, "HISS": 1.11, "r²SCAN": 0.9}], "agreement": {"margin": 0.05, "all methods": {"on_each_member's_sign": {"agree": 2, "disagree": 0}, "on_each_pair's_order": {"agree": 1, "disagree": 0}}, "HISS against HSE06": {"on_each_member's_sign": {"agree": 2, "disagree": 0}, "on_each_pair's_order": {"agree": 1, "disagree": 0}, "mean_difference": 0.14, "mean_absolute_difference_as_percent_of_the_mean_size": 6.3, "mean_absolute_difference_in_changes_between_members_as_percent_of_their_mean_size": 1.6}, "r²SCAN against HSE06": {"on_each_member's_sign": {"agree": 2, "disagree": 0}, "on_each_pair's_order": {"agree": 1, "disagree": 0}, "mean_difference": 0.005, "mean_absolute_difference_as_percent_of_the_mean_size": 4.3, "mean_absolute_difference_in_changes_between_members_as_percent_of_their_mean_size": 7.7}}}, {"quantity": "the reverse barrier, in eV", "methods_and_checks": ["Plane-wave PAW DFT, with waves that fade out about a cutoff of 510 eV and end at 561, the one k-point (¼, ¼, ¼) and 0.01 eV of Gaussian smearing. A learned potential proposed each route, and r²SCAN and HSE06 each relaxed its ends and its elastic band, unless a member's note says otherwise. The other hybrids are single points on HSE06's path, and the other functionals on r²SCAN's. Each member has its own lowest route, so the partner atoms can differ, as well as what the series changes. A route has a start and an end. Each is this route's own local minimum, with the reactants or the products side by side, and their lowest form can lie well under it. Against 10 measured activation energies of H₂'s reaction with dangling bonds and of the H's loss, with zero-point terms, HSE06 was 0.35 eV off on average (16% of their size). That missed our marks, but beat predicting no change between like cases. The others' mean misses were: HISS 0.36 eV (17%), r²SCAN 0.39 eV (18%). At the Si and Ge of a channel, its barriers counted from H₂ in the gas were on average 0.33 eV too low (21%), and its energies to free an H atom 0.48 eV too high (18%). Some of the measured barriers count from H₂ dissolved in the oxide, which could move that first error by 0.1 eV (6%) either way. Those are all in Si, SiGe, SiC or SiO₂, and no other material's, passivant's or step's energy was checked."], "members": [{"member": "H that leaves", "note": "The step is H in the O vacancy → the vacancy + H on a nearby anion, in a cell of charge +1. In HSE06 and r²SCAN the end lies under 0.03 eV below the top, and so is hardly a minimum.", "HSE06": 0.02, "HISS": 0.03, "r²SCAN": 0.02}, {"member": "a proton that strips its H", "note": "The step is H in the O vacancy + H on a nearby anion → the vacancy + H₂, in a cell of charge +2.", "HSE06": 0.37, "HISS": 0.41, "r²SCAN": 0.37}], "agreement": {"margin": 0.05, "all methods": {"on_each_member's_sign": {"agree": 1, "disagree": 0, "too_close_to_tell": 1}, "on_each_pair's_order": {"agree": 1, "disagree": 0}}, "HISS against HSE06": {"on_each_member's_sign": {"agree": 1, "disagree": 0, "too_close_to_tell": 1}, "on_each_pair's_order": {"agree": 1, "disagree": 0}, "mean_difference": 0.025, "mean_absolute_difference_as_percent_of_the_mean_size": 12.8, "mean_absolute_difference_in_changes_between_members_as_percent_of_their_mean_size": 8.6}, "r²SCAN against HSE06": {"on_each_member's_sign": {"agree": 1, "disagree": 0, "too_close_to_tell": 1}, "on_each_pair's_order": {"agree": 1, "disagree": 0}, "mean_difference": 0.0, "mean_absolute_difference_as_percent_of_the_mean_size": 0.0, "mean_absolute_difference_in_changes_between_members_as_percent_of_their_mean_size": 0.0}}}, {"quantity": "the reaction energy, in eV", "methods_and_checks": ["Plane-wave PAW DFT, with waves that fade out about a cutoff of 510 eV and end at 561, the one k-point (¼, ¼, ¼) and 0.01 eV of Gaussian smearing. A learned potential proposed each route, and r²SCAN and HSE06 each relaxed its ends and its elastic band, unless a member's note says otherwise. The other hybrids are single points on HSE06's path, and the other functionals on r²SCAN's. Each member has its own lowest route, so the partner atoms can differ, as well as what the series changes. A route has a start and an end. Each is this route's own local minimum, with the reactants or the products side by side, and their lowest form can lie well under it. Against 10 measured activation energies of H₂'s reaction with dangling bonds and of the H's loss, with zero-point terms, HSE06 was 0.35 eV off on average (16% of their size). That missed our marks, but beat predicting no change between like cases. The others' mean misses were: HISS 0.36 eV (17%), r²SCAN 0.39 eV (18%). At the Si and Ge of a channel, its barriers counted from H₂ in the gas were on average 0.33 eV too low (21%), and its energies to free an H atom 0.48 eV too high (18%). Some of the measured barriers count from H₂ dissolved in the oxide, which could move that first error by 0.1 eV (6%) either way. Those are all in Si, SiGe, SiC or SiO₂, and no other material's, passivant's or step's energy was checked."], "members": [{"member": "H that leaves", "note": "The step is H in the O vacancy → the vacancy + H on a nearby anion, in a cell of charge +1. In HSE06 and r²SCAN the end lies under 0.03 eV below the top, and so is hardly a minimum.", "HSE06": 3.45, "HISS": 3.6, "r²SCAN": 3.55}, {"member": "a proton that strips its H", "note": "The step is H in the O vacancy + H on a nearby anion → the vacancy + H₂, in a cell of charge +2.", "HSE06": 0.62, "HISS": 0.7, "r²SCAN": 0.53}], "agreement": {"margin": 0.05, "all methods": {"on_each_member's_sign": {"agree": 2, "disagree": 0}, "on_each_pair's_order": {"agree": 1, "disagree": 0}}, "HISS against HSE06": {"on_each_member's_sign": {"agree": 2, "disagree": 0}, "on_each_pair's_order": {"agree": 1, "disagree": 0}, "mean_difference": 0.115, "mean_absolute_difference_as_percent_of_the_mean_size": 5.7, "mean_absolute_difference_in_changes_between_members_as_percent_of_their_mean_size": 2.5}, "r²SCAN against HSE06": {"on_each_member's_sign": {"agree": 2, "disagree": 0}, "on_each_pair's_order": {"agree": 1, "disagree": 0}, "mean_difference": 0.005, "mean_absolute_difference_as_percent_of_the_mean_size": 4.7, "mean_absolute_difference_in_changes_between_members_as_percent_of_their_mean_size": 6.7}}}]}